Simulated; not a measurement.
{"series": "Adatoms on Co(0001) with a quarter monolayer of O", "what_changes": "the adatom", "about": "These values are gathered from the members' own records, and the series may have further members that aren't given here. A pair of members is compared in the methods that have both. The methods disagree on it if two put it in opposite orders, each by more than any stated margin, and it's otherwise too close to tell if one is within that margin. Signs are counted likewise. A percentage is null where the mean size is within the margin. Agreement between methods doesn't show that they're right.", "quantities": [{"quantity": "barrier for hopping, in the easiest direction, in eV", "methods_and_checks": ["Plane-wave PAW in the DFT code. Sites and paths were searched on a learned potential that was corrected to each member's first method, and were converged in every semilocal one, while any hybrid's values are single points. A barrier for hopping is the highest saddle on the lowest route that was found from the adatom's lowest site to a copy of it, less that site's energy. On flat faces, mostly of metals, r²SCAN+rVV10's barriers have a median error of 26% against 87 measurements, which misses our mark of 20%. No strained, capped, alloyed or partly covered metal was among them."], "members": [{"member": "Co", "note": "Its own record lists a doubt.", "RPBE": 0.423, "r²SCAN+rVV10": 0.688}, {"member": "Ru", "note": "Its own record lists a doubt.", "RPBE": 0.236, "r²SCAN+rVV10": 0.402}], "agreement": {"margin": 0.02, "r²SCAN+rVV10 against RPBE": {"on_each_member's_sign": {"agree": 2, "disagree": 0}, "on_each_pair's_order": {"agree": 1, "disagree": 0}, "mean_difference": 0.215, "mean_absolute_difference_as_percent_of_the_mean_size": 65.4, "mean_absolute_difference_in_changes_between_members_as_percent_of_their_mean_size": 52.9}}}, {"quantity": "adsorption energy, in eV", "methods_and_checks": ["Plane-wave PAW in the DFT code. Sites and paths were searched on a learned potential that was corrected to each member's first method, and were converged in every semilocal one, while any hybrid's values are single points. An adsorption energy is from the clean slab and the free atom, and is negative where the atom binds. Against 26 measured adsorption energies of metal atoms, nearly all on metals, r²SCAN+rVV10's median error is 26% (0.53 eV; always guessing the measured median gives 15%), and it binds too strongly in 21. That misses our mark of 10%."], "members": [{"member": "Co", "note": "Its own record lists a doubt.", "RPBE": -3.23, "r²SCAN+rVV10": -4.119}, {"member": "Cu", "note": "Its own record lists a doubt.", "RPBE": -2.107, "r²SCAN+rVV10": -3.131}, {"member": "Mo", "note": "Its own record lists a doubt, and the adatom is only metastable on the surface. A rearranged structure has an adsorption energy of -5.84 eV in RPBE.", "RPBE": -4.781, "r²SCAN+rVV10": -4.764}, {"member": "Ru", "note": "Its own record lists a doubt.", "RPBE": -3.776, "r²SCAN+rVV10": -4.661}], "agreement": {"margin": 0.02, "r²SCAN+rVV10 against RPBE": {"on_each_member's_sign": {"agree": 4, "disagree": 0}, "on_each_pair's_order": {"agree": 6, "disagree": 0}, "mean_difference": -0.695, "mean_absolute_difference_as_percent_of_the_mean_size": 20.3, "mean_absolute_difference_in_changes_between_members_as_percent_of_their_mean_size": 36.5}}}]}